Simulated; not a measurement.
{"formula": "SmOCl", "space_group": "P4/nmm", "property": "Bader charges", "method": {"name": "r²SCAN, with Bader's analysis of the density", "program": "our DFT code", "known_error": "In our tests on ten compounds of lanthanides with 4f in the core, our DFT code's charge on the lanthanide was 0.03 to 0.08 e higher than VASP's, and no other element's differed by more."}, "notes": ["A Bader charge is not an oxidation state: in a salt it's usually smaller, and in an alloy it also counts how the atoms share the space.", "Our own script averages the atoms' charges, and gives any maximum of the density on a bond between two like atoms of a non-metal or metalloid to those atoms.", "The remaining notes are on the crystal's structure and ground state.", "Sm is calculated as trivalent, with its 4f electrons held in the core, so their moment and levels are left out. Its PAW file is pslibrary's, regenerated with an added f projector that was set by agreement with VASP.", "The gap in r²SCAN is usually too narrow, but the 4f levels that are left out, above all Pr's and Tb's, can really lie inside a wide gap, and make the real one narrower still."], "caution": "The crystal's structure or ground state is in some doubt; see the notes after the results.", "values": {"mean_charges_e": {"Sm": 2.17, "O": -1.38, "Cl": -0.8}, "mean_basin_volumes_Å3": {"Sm": 15.9, "O": 12.3, "Cl": 25.3}}, "structure": {"origin_choice": 2, "cell": {"a": 3.985, "c": 6.743}, "sites": [["Sm", "2c", 0.25, 0.25, 0.1719], ["O", "2a", 0.75, 0.25, 0], ["Cl", "2c", 0.25, 0.25, 0.6285]], "relaxed_in": "r²SCAN", "starting_structure": "a measured one from the Crystallography Open Database"}, "ground_state": {"method": "r²SCAN", "program": "our DFT code", "energy_above_hull_meV_per_atom": 0, "magnetic_order_without_4f_moments": "none"}, "notes_on_the_results": {"notes": ["The remaining notes are on the crystal's structure and ground state.", "Only estimates put some other structures of this formula higher, so one may still be lower. They rest partly on a stored DFT result in VASP's r²SCAN, shifted by a fit to the scale of our DFT code's r²SCAN, and partly on a structure that a learned potential relaxed, and DFT didn't."]}, "run_times": {"this_property": ["Our DFT code, r²SCAN single point with Bader charges (6 atoms, 384 k-points): 8 s on 4 vCPUs (AMD EPYC)."]}}